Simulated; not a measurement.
{"formula": "Y2Rh3Au", "space_group": "R-3m", "property": "relaxed structure and formation energy", "method": {"name": "r²SCAN", "program": "our DFT code", "known_error": "On alloys and other crystals with few anions or none in our tests, it missed measured formation enthalpies by 0.05 eV per atom and volumes by 1.5% on average. Its competing phases and elements may have used any of our builds. Put on one zero, their energies agreed within 0.13 meV per atom in nine of ten, but about one magnetic run in fifty ended in another state."}, "notes": ["A learned potential took the relaxation's first steps, and DFT finished it. No distortion of lower symmetry was looked for, except any that an order of spins or orbitals brings, so the crystal may be unstable against one.", "The values with spin–orbit coupling rest on a further run, with no atom moved. All the others leave it out. In our tests on six compounds, our DFT code and VASP differed by 0.01 eV per atom on average in the coupling's effect on the formation energy.", "The hull is built from a list of measured and predicted phases of these elements, in the same method. Most of those were relaxed by a learned potential and then loosely by DFT, which in a few left the potential's cell as it was.", "In our tests the cohesive energies of 22 transition metals missed by 0.4 eV per atom on average, and a compound carries its elements' errors in proportion.", "The states at the Fermi level are averaged over about 0.1 eV.", "The formation energy is relative to hcp Y (ferromagnetic in r²SCAN, unlike the real metal; the moments lower that metal by about 40 meV per Y atom), fcc Rh and fcc Au.", "Our list of phases has no other structure of this formula, so none was compared."], "values": {"formation_energy_eV_per_atom": -0.726, "energy_above_hull_meV_per_atom": 84, "cohesive_energy_eV_per_atom": 5.39, "band_gap_eV": 0.0, "states_at_fermi_level_per_eV_per_atom": 0.76, "unenhanced_sommerfeld_coefficient_mJ_per_K2_per_mol_of_atoms": 1.79, "density_g_per_cm3": 10.36, "volume_Å3_per_atom": 18.25, "magnetic_order": "none", "formation_energy_with_spin_orbit_eV_per_atom": -0.744, "band_gap_with_spin_orbit_eV": 0.0, "states_at_fermi_level_with_spin_orbit_per_eV_per_atom": 0.75, "dimensions_of_bonding": 3, "is_polar": false, "nearest_neighbours_Å": {"Rh–Au": 2.68, "Y–Rh": 3.14}, "neighbours": {"Y": "9 Rh (6 at 3.14 and 3 at 3.15 Å), 3 Au at 3.16 Å and 4 Y (1 at 3.24 and 3 at 3.30 Å)", "Rh": "2 Au at 2.68 Å, 4 Rh at 2.69 Å and 6 Y (4 at 3.14 and 2 at 3.15 Å) [icosahedron]", "Au": "6 Rh at 2.68 Å and 6 Y at 3.16 Å [icosahedron]"}, "lowest_mixture_of_other_formulas": [{"formula": "YRh2", "space_group": "Fd-3m", "share_of_atoms": 0.75, "formation_energy_eV_per_atom": -0.774, "structure_is_from": "the Materials Project"}, {"formula": "YAu2", "space_group": "I4/mmm", "share_of_atoms": 0.25, "formation_energy_eV_per_atom": -0.919, "structure_is_from": "the Materials Project"}], "energy_above_that_mixture_meV_per_atom": 84}, "structure": {"cell": {"a": 5.386, "c": 13.077}, "sites": [["Y", "6c", 0, 0, 0.376], ["Rh", "9d", 0.5, 0, 0.5], ["Au", "3a", 0, 0, 0]], "relaxed_in": "r²SCAN", "before_relaxation": {"source": "a calculated one from the Alexandria database", "space_group": "R-3m", "cell": {"a": 5.435, "c": 13.177}, "sites": [["Y", "6c", 0, 0, 0.376], ["Rh", "9d", 0.5, 0, 0.5], ["Au", "3a", 0, 0, 0]]}}, "notes_on_the_results": {"notes": ["No lower state came from starting with parallel or opposed spins."]}, "run_times": {"relaxation_and_ground_state": ["The learned potential PET-MAD, first guess at the structure, which DFT may not use (6 atoms): 11 s on 4 vCPUs (Intel Xeon).", "Our DFT code, r²SCAN single point, 15 runs: from 5 s (6 atoms, 400 k-points, light settings) to 28 s (12 atoms, 200 k-points, spin-polarised, light settings) on 4 vCPUs (AMD EPYC), summing to 3.6 min.", "Our DFT code, r²SCAN single point, 3 runs (12 atoms, spin-polarised, light settings): from 15 s to 19 s (both of those: 200 k-points) on 16 vCPUs (AMD EPYC), summing to 53 s.", "Our DFT code, r²SCAN relaxation (6 atoms, 7×7×7 k-mesh, 5 steps): 11 s on 4 vCPUs (AMD EPYC).", "Our DFT code, r²SCAN single point with band energies (6 atoms, 432 k-points, bands at 189 k-points): 13 s on 4 vCPUs (AMD EPYC).", "Our DFT code, r²SCAN single point with density of states (6 atoms, 6×6×6 k-mesh, 12×12×12 k-mesh for the density of states): 13 s on 4 vCPUs (AMD EPYC).", "Our DFT code, r²SCAN+SOC single point with density of states (6 atoms, 6×6×6 k-mesh, 12×12×12 k-mesh for the density of states): 19 s on 16 vCPUs (AMD EPYC).", "Together these used 37 vCPU-minutes."]}}